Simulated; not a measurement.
{"formula": "ZnCO3", "space_group": "R-3c", "property": "the elastic constants, and the bulk, shear and Young's moduli", "method": {"name": "small strains, starting from the crystal as relaxed in PBE+D3", "program": "our DFT code", "run_in": "PBE+D3", "as_run": ["Our DFT code strained the relaxed crystal, in PBE+D3."], "by_quantity": ["bulk modulus: PBE+D3, Hill's mean"], "in_general": "The cell is strained slightly along each independent direction, its atoms are relaxed, and the elastic constants are read from the stresses, in the ground state's own method and magnetic order. The moduli are Hill's means for a dense polycrystal at 0 K. They say how a perfect crystal gives at first, and nothing of when it yields or breaks. Our DFT code, VASP or ABINIT gives the forces and stresses, and our own scripts fit the constants to them. Outside our DFT code they also relax the atoms, and they correct VASP's stress for its cutoff."}, "notes": ["Our DFT code strained the relaxed crystal, in PBE+D3."], "values": {"bulk_modulus_in_GPa": 125, "shear_modulus_in_GPa": 52, "Young's_modulus_in_GPa": 137}, "structure": {"cell": {"a": 4.694, "c": 15.06}, "sites": [["Zn", "6b", 0, 0, 0], ["C", "6a", 0, 0, 0.25], ["O", "18e", 0.2754, 0, 0.25]], "relaxed_in": "PBE+D3", "starting_structure": "a measured one from the Crystallography Open Database"}, "notes_on_the_results": {"notes": ["Elastic constants in GPa (atoms relaxed under strains of about 1%, x along a and y in the plane of a and b): C₁₁ = 245, C₁₂ = 114, C₁₃ = 77.0, C₃₃ = 150, C₄₄ = 40.6, C₁₄ = 6.7.", "A polycrystal, by Hill's mean: bulk modulus 125 GPa, shear modulus 52.1 GPa, Young's modulus 137 GPa, Poisson's ratio 0.32."]}, "run_times": {"this_calculation": ["Our DFT code, PBE+D3 relaxation in a fixed cell for the elastic constants, 4 runs (10 atoms, 200 k-points): from 11 s (4 steps) to 17 s (6 steps) on 4 vCPUs (AMD EPYC), summing to 53 s."]}}